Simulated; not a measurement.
{"pair": "Ca–Y", "atomic_numbers": [20, 39], "series": ["Short-range repulsion between Ca and another atom", "Short-range repulsion between Y and another atom"], "about": "The energy of two neutral atoms as they're pushed together, over that of the separate atoms in the same method. It sets how an ion scatters and slows in plasma etching, sputtering and implantation. Each value is that of the lowest electronic state found with the nuclei at rest. A real collision can be too fast to stay in that state, and can eject electrons, and in a solid the neighbours change the last few eV.", "method": "All-electron calculations in PySCF, spin-unrestricted, with scalar relativity (spin-free X2C), Gaussian nuclei, density fitting and no spin–orbit coupling. The basis is Dyall's uncontracted all-electron triple-zeta one, to which we added even-tempered diffuse functions, and d and f functions in its gaps. It has no counterpoise correction. Of the functionals, r²SCAN is the main one, and only ωB97M-V has a term for dispersion.", "search": "At each distance r²SCAN searched the spins and the numbers of filled σ, π, δ and φ orbitals, in the like double-zeta basis, with real orbitals and the symmetry C2v. It moved one electron at a time, tried the neighbouring distances' configurations and orbitals, and tried opposite spins on the two atoms. The other methods ranked up to twelve of its configurations within 2 eV of its lowest, in that basis. Its own lowest few and each of theirs were then run in the triple-zeta basis, where each method gives its lowest. They all start from r²SCAN's orbitals, so they can miss a state that it puts higher or lacks, as where Hartree–Fock would part the two spins further, or slide into another of the same symmetry. No solution's stability was tested, so one may be a saddle point, and too high. For each free atom, up to eight within 2 eV were run in every method. A d-block atom was also run from every high-spin filling of its s and d orbitals, and of their hybrids. Under about 100 eV, Hartree–Fock then made a like search of its own for the pair, and gives the lower of its two results. MP2 and CCSD(T) weren't run on that search's states.", "correlated_methods": "CCSD(T) is unrestricted MP2 in the triple-zeta basis, plus the difference between CCSD(T) and MP2 in the double-zeta one, without its highest empty orbitals. For the pair it's the lowest over the configurations that are lowest in r²SCAN, ωB97M-V or MP2. A run with an amplitude over 0.6 has broken down, and isn't counted, for the pair or for an atom. CCSD(T) also needs the same Hartree–Fock determinant in both bases. So under 100 eV it isn't given where a jump in the difference between their MP2 correlation energies suggests otherwise, as at about 0.2% of points. MP2 and CCSD(T) correlate the outer 31 of the 59 electrons, and are given only at distances where a gap still lies between those and the rest. In MP2 tests of four heavy pairs that freeze shallow shells, that raised the repulsion by up to 4% at 20 to 110 eV, and by up to 16% at a few eV.", "formulas": "ZBL, Kr–C and Molière aren't calculations of this pair. They're the general screened Coulomb formulas that simulators of sputtering and implantation use, with the last two on Firsov's screening length, as in SDTrimSP's manual (Mutzke et al., report IPP 2019-02).", "numerical_checks": "A sample of 89 pairs was searched again, about twice as widely. Atoms with open d shells are the hardest to search, and there is one such atom in 39 of those pairs, and two in 14. Of the sample's 1845 distances, the second search was over 0.05 eV lower at 5 (at worst by 0.08 eV, for Mg–La at 2.2 Å, or 4% of its energy of 2.11 eV), and the first at 4 (at worst by 0.12 eV, for Br–Zr at 2 Å, or 7.1% of its energy of -1.67 eV). At 24 test geometries of 12 pairs, a much finer grid, exact integrals on the same density, and dropping fewer nearly dependent functions each moved r²SCAN's repulsion by at most 0.004 eV, and at most 0.7%.", "lab_check": "This sort of pair hasn't been checked against measurements, which we have only for pairs of noble gases. Pairs of noble gases missed our check against 26 curves of 14 pairs, which were fitted to the scattering of fast beams between 1954 and 1974, and mostly come from one review (Leonas, Sov. Phys. Usp. 15, 266 (1973)). At the middles of those curves, from 0.4 to 78 eV, r²SCAN's closest approach is off by a mean 5.4% (the mark was 5%, the signed mean is +3.7% and the worst 13%), CCSD(T)'s by 5.4% and the ZBL formula's by 9.7%. In its changes between pairs, of a mean 0.61 Å, r²SCAN is off by 21% (the mark was a third), with the right sign in 219 of the 222 over 0.1 Å.", "doubts": ["Some of these results are doubtful; see the notes after them."], "free_atoms_in_r²SCAN": {"Ca": {"spin": 0, "highest_filled_level_eV": -3.83}, "Y": {"spin": 1, "highest_filled_level_eV": -3.2}}, "energies_eV": [{"distance_Å": 0.25, "r²SCAN": 8387.1, "LDA": 8368.1, "PBE0": 8383.7, "ωB97M-V": 8389.1, "Hartree–Fock": 8398.9, "ZBL": 8397.6, "Kr–C": 8356.4, "Molière": 8320.6}, {"distance_Å": 0.3, "r²SCAN": 5519.6, "LDA": 5503.1, "PBE0": 5517.0, "ωB97M-V": 5521.8, "Hartree–Fock": 5530.4, "ZBL": 5465.6, "Kr–C": 5485.3, "Molière": 5642.0}, {"distance_Å": 0.35, "r²SCAN": 3851.0, "LDA": 3836.0, "PBE0": 3849.1, "ωB97M-V": 3853.4, "Hartree–Fock": 3864.2, "ZBL": 3711.6, "Kr–C": 3748.6, "Molière": 4004.5}, {"distance_Å": 0.4, "r²SCAN": 2675.2, "LDA": 2663.7, "PBE0": 2673.7, "ωB97M-V": 2676.9, "Hartree–Fock": 2684.3, "MP2": 2680.1, "CCSD(T)": 2681.1, "ZBL": 2605.5, "Kr–C": 2641.4, "Molière": 2935.8}, {"distance_Å": 0.45, "r²SCAN": 1898.0, "LDA": 1888.7, "PBE0": 1897.2, "ωB97M-V": 1899.9, "Hartree–Fock": 1905.9, "MP2": 1901.5, "CCSD(T)": 1902.6, "ZBL": 1878.5, "Kr–C": 1907.4, "Molière": 2203.4}, {"distance_Å": 0.5, "r²SCAN": 1392.0, "LDA": 1384.2, "PBE0": 1391.7, "ωB97M-V": 1394.0, "Hartree–Fock": 1399.6, "MP2": 1394.7, "CCSD(T)": 1395.9, "ZBL": 1384.4, "Kr–C": 1405.6, "Molière": 1682.7}, {"distance_Å": 0.6, "r²SCAN": 812.4, "LDA": 806.7, "PBE0": 812.8, "ωB97M-V": 814.8, "Hartree–Fock": 820.0, "MP2": 814.7, "CCSD(T)": 816.4, "ZBL": 791.7, "Kr–C": 801.7, "Molière": 1018.1}, {"distance_Å": 0.7, "r²SCAN": 505.6, "LDA": 500.4, "PBE0": 506.0, "ωB97M-V": 507.8, "Hartree–Fock": 513.7, "MP2": 507.6, "CCSD(T)": 509.4, "ZBL": 477.0, "Kr–C": 481.4, "Molière": 637.0}, {"distance_Å": 0.8, "r²SCAN": 322.3, "LDA": 318.0, "PBE0": 322.8, "ωB97M-V": 324.3, "Hartree–Fock": 330.5, "MP2": 324.3, "CCSD(T)": 325.9, "ZBL": 298.7, "Kr–C": 300.5, "Molière": 407.7}, {"distance_Å": 0.9, "r²SCAN": 206.7, "LDA": 202.9, "PBE0": 207.1, "ωB97M-V": 208.7, "Hartree–Fock": 214.9, "MP2": 208.4, "CCSD(T)": 210.1, "ZBL": 192.7, "Kr–C": 193.2, "Molière": 265.3}, {"distance_Å": 1.0, "r²SCAN": 135.6, "LDA": 132.5, "PBE0": 136.1, "ωB97M-V": 137.6, "Hartree–Fock": 143.4, "MP2": 137.3, "CCSD(T)": 138.7, "ZBL": 127.4, "Kr–C": 127.1, "Molière": 174.9}, {"distance_Å": 1.1, "r²SCAN": 91.22, "LDA": 88.69, "PBE0": 91.65, "ωB97M-V": 93.07, "Hartree–Fock": 97.67, "MP2": 92.96, "CCSD(T)": 94.21, "ZBL": 86.01, "Kr–C": 85.06, "Molière": 116.5}, {"distance_Å": 1.2, "r²SCAN": 62.33, "LDA": 59.9, "PBE0": 62.71, "ωB97M-V": 63.87, "Hartree–Fock": 68.73, "MP2": 63.8, "CCSD(T)": 64.97, "ZBL": 59.12, "Kr–C": 57.71, "Molière": 78.2}, {"distance_Å": 1.3, "r²SCAN": 42.69, "LDA": 40.69, "PBE0": 43.13, "ωB97M-V": 44.31, "Hartree–Fock": 48.76, "MP2": 44.16, "CCSD(T)": 45.3, "ZBL": 41.31, "Kr–C": 39.58, "Molière": 52.87}, {"distance_Å": 1.4, "r²SCAN": 29.36, "LDA": 27.61, "PBE0": 29.82, "ωB97M-V": 30.95, "Hartree–Fock": 35.03, "MP2": 30.79, "CCSD(T)": 31.86, "ZBL": 29.29, "Kr–C": 27.38, "Molière": 35.96}, {"distance_Å": 1.5, "r²SCAN": 20.18, "LDA": 18.67, "PBE0": 20.66, "ωB97M-V": 21.75, "Hartree–Fock": 25.41, "MP2": 21.64, "CCSD(T)": 22.56, "ZBL": 21.06, "Kr–C": 19.07, "Molière": 24.59}, {"distance_Å": 1.6, "r²SCAN": 13.83, "LDA": 12.54, "PBE0": 14.32, "ωB97M-V": 15.35, "Hartree–Fock": 18.55, "MP2": 15.37, "CCSD(T)": 16.07, "ZBL": 15.34, "Kr–C": 13.36, "Molière": 16.89}, {"distance_Å": 1.8, "r²SCAN": 6.446, "LDA": 5.54, "PBE0": 6.973, "ωB97M-V": 7.859, "Hartree–Fock": 10.0, "MP2": 8.179, "CCSD(T)": 8.477, "ZBL": 8.417, "Kr–C": 6.648, "Molière": 8.054}, {"distance_Å": 2.0, "r²SCAN": 3.077, "LDA": 2.334, "PBE0": 3.596, "ωB97M-V": 4.184, "Hartree–Fock": 5.725, "MP2": 4.474, "CCSD(T)": 4.734, "ZBL": 4.803, "Kr–C": 3.355, "Molière": 3.889}, {"distance_Å": 2.2, "r²SCAN": 1.404, "LDA": 0.859, "PBE0": 1.88, "ωB97M-V": 2.508, "Hartree–Fock": 3.318, "MP2": 2.841, "CCSD(T)": 2.94, "ZBL": 2.829, "Kr–C": 1.712, "Molière": 1.897}, {"distance_Å": 2.4, "r²SCAN": 0.535, "LDA": 0.107, "PBE0": 1.007, "ωB97M-V": 1.549, "Hartree–Fock": 1.88, "MP2": 2.037, "CCSD(T)": 1.832, "ZBL": 1.709, "Kr–C": 0.881, "Molière": 0.933}, {"distance_Å": 2.6, "r²SCAN": -0.028, "LDA": -0.353, "PBE0": 0.345, "ωB97M-V": 0.904, "Hartree–Fock": 0.932, "MP2": 0.936, "CCSD(T)": 0.959, "ZBL": 1.053, "Kr–C": 0.457, "Molière": 0.462}, {"distance_Å": 2.8, "r²SCAN": -0.432, "LDA": -0.636, "PBE0": -0.083, "ωB97M-V": 0.53, "Hartree–Fock": 0.327, "MP2": 0.464, "CCSD(T)": 0.489, "ZBL": 0.659, "Kr–C": 0.238, "Molière": 0.23}], "closest_approach": {"about": "The turning point of a head-on collision with that energy in the centre-of-mass frame, by interpolating each method's energies.", "values": [{"energy_eV": 1, "distance_Å": {"r²SCAN": 2.28, "LDA": 2.173, "PBE0": 2.402, "ωB97M-V": 2.563, "Hartree–Fock": 2.583, "MP2": 2.583, "CCSD(T)": 2.587, "ZBL": 2.622, "Kr–C": 2.362, "Molière": 2.38}, "formulas'_errors_in_%_of_r²SCAN's_distance": {"ZBL": 15.0, "Kr–C": 3.6, "Molière": 4.4}, "of_the_methods_but_Hartree–Fock": {"spread_in_%_of_r²SCAN's_distance": 18.2, "against_ZBL": "all stop the atoms closer together"}}, {"energy_eV": 3, "distance_Å": {"r²SCAN": 2.007, "LDA": 1.943, "PBE0": 2.055, "ωB97M-V": 2.127, "Hartree–Fock": 2.237, "MP2": 2.172, "CCSD(T)": 2.191, "ZBL": 2.177, "Kr–C": 2.033, "Molière": 2.072}, "formulas'_errors_in_%_of_r²SCAN's_distance": {"ZBL": 8.5, "Kr–C": 1.3, "Molière": 3.3}, "of_the_methods_but_Hartree–Fock": {"spread_in_%_of_r²SCAN's_distance": 12.4, "against_ZBL": "they disagree on the sign"}}, {"energy_eV": 10, "distance_Å": {"r²SCAN": 1.684, "LDA": 1.656, "PBE0": 1.698, "ωB97M-V": 1.727, "Hartree–Fock": 1.8, "MP2": 1.735, "CCSD(T)": 1.746, "ZBL": 1.741, "Kr–C": 1.682, "Molière": 1.741}, "formulas'_errors_in_%_of_r²SCAN's_distance": {"ZBL": 3.4, "Kr–C": -0.1, "Molière": 3.4}, "of_the_methods_but_Hartree–Fock": {"spread_in_%_of_r²SCAN's_distance": 5.4, "against_ZBL": "they disagree on the sign"}}, {"energy_eV": 30, "distance_Å": {"r²SCAN": 1.394, "LDA": 1.379, "PBE0": 1.398, "ωB97M-V": 1.409, "Hartree–Fock": 1.448, "MP2": 1.407, "CCSD(T)": 1.417, "ZBL": 1.393, "Kr–C": 1.375, "Molière": 1.448}, "formulas'_errors_in_%_of_r²SCAN's_distance": {"ZBL": -0.1, "Kr–C": -1.4, "Molière": 3.8}, "of_the_methods_but_Hartree–Fock": {"spread_in_%_of_r²SCAN's_distance": 2.8, "against_ZBL": "they disagree on the sign"}}, {"energy_eV": 100, "distance_Å": {"r²SCAN": 1.076, "LDA": 1.07, "PBE0": 1.078, "ωB97M-V": 1.081, "Hartree–Fock": 1.094, "MP2": 1.081, "CCSD(T)": 1.084, "ZBL": 1.061, "Kr–C": 1.059, "Molière": 1.138}, "formulas'_errors_in_%_of_r²SCAN's_distance": {"ZBL": -1.4, "Kr–C": -1.6, "Molière": 5.7}, "of_the_methods_but_Hartree–Fock": {"spread_in_%_of_r²SCAN's_distance": 1.4, "against_ZBL": "all stop the atoms farther apart"}}, {"energy_eV": 300, "distance_Å": {"r²SCAN": 0.816, "LDA": 0.813, "PBE0": 0.816, "ωB97M-V": 0.818, "Hartree–Fock": 0.822, "MP2": 0.817, "CCSD(T)": 0.819, "ZBL": 0.799, "Kr–C": 0.8, "Molière": 0.871}, "formulas'_errors_in_%_of_r²SCAN's_distance": {"ZBL": -2.1, "Kr–C": -1.9, "Molière": 6.7}, "of_the_methods_but_Hartree–Fock": {"spread_in_%_of_r²SCAN's_distance": 0.7, "against_ZBL": "all stop the atoms farther apart"}}, {"energy_eV": 1000, "distance_Å": {"r²SCAN": 0.56, "LDA": 0.558, "PBE0": 0.56, "ωB97M-V": 0.56, "Hartree–Fock": 0.561, "MP2": 0.56, "CCSD(T)": 0.56, "ZBL": 0.557, "Kr–C": 0.559, "Molière": 0.604}, "formulas'_errors_in_%_of_r²SCAN's_distance": {"ZBL": -0.5, "Kr–C": 0.0, "Molière": 7.9}, "of_the_methods_but_Hartree–Fock": {"spread_in_%_of_r²SCAN's_distance": 0.3, "against_ZBL": "all stop the atoms farther apart"}}, {"energy_eV": 3000, "distance_Å": {"r²SCAN": 0.3841, "LDA": 0.3835, "PBE0": 0.384, "ωB97M-V": 0.3841, "Hartree–Fock": 0.3845, "ZBL": 0.3796, "Kr–C": 0.3814, "Molière": 0.3964}, "formulas'_errors_in_%_of_r²SCAN's_distance": {"ZBL": -1.2, "Kr–C": -0.7, "Molière": 3.2}, "of_the_methods_but_Hartree–Fock": {"spread_in_%_of_r²SCAN's_distance": 0.2, "against_ZBL": "all stop the atoms farther apart"}}]}, "momentum_transfer_cross_section": {"about": "The classical scattering integral of 1 − cos θ over the impact area, at that energy in the centre-of-mass frame, by our own quadrature. A calculated curve counts only where it's positive, so the pair's attraction is left out. The nuclear stopping is the energy that the moving atom loses to one at rest, integrated over the impact area, and so is that area times half its loss in a head-on collision. It's for the elements' mean masses, and leaves out electronic stopping.", "values": [{"energy_eV": 100, "area_Å²": {"r²SCAN": 4.31, "LDA": 4.24, "PBE0": 4.31, "Hartree–Fock": 4.49, "MP2": 4.33, "CCSD(T)": 4.37, "ZBL": 4.18, "Kr–C": 4.15, "Molière": 4.73}, "formulas'_errors_in_%_of_r²SCAN's_area": {"ZBL": -2.9, "Kr–C": -3.5, "Molière": 9.8}, "nuclear_stopping": {"Ca on Y": {"energy_in_the_laboratory_eV": 145, "eV_Å²": {"r²SCAN": 268.0, "ZBL": 260.0}}, "Y on Ca": {"energy_in_the_laboratory_eV": 322, "eV_Å²": {"r²SCAN": 593.0, "ZBL": 576.0}}}}, {"energy_eV": 300, "area_Å²": {"r²SCAN": 2.54, "LDA": 2.52, "PBE0": 2.54, "Hartree–Fock": 2.59, "MP2": 2.55, "CCSD(T)": 2.56, "ZBL": 2.44, "Kr–C": 2.45, "Molière": 2.88}, "formulas'_errors_in_%_of_r²SCAN's_area": {"ZBL": -3.9, "Kr–C": -3.6, "Molière": 13.4}, "nuclear_stopping": {"Ca on Y": {"energy_in_the_laboratory_eV": 435, "eV_Å²": {"r²SCAN": 474.0, "ZBL": 456.0}}, "Y on Ca": {"energy_in_the_laboratory_eV": 965, "eV_Å²": {"r²SCAN": 1050.0, "ZBL": 1010.0}}}}, {"energy_eV": 1000, "area_Å²": {"r²SCAN": 1.28, "LDA": 1.27, "PBE0": 1.28, "Hartree–Fock": 1.28, "MP2": 1.28, "CCSD(T)": 1.28, "ZBL": 1.24, "Kr–C": 1.25, "Molière": 1.48}, "formulas'_errors_in_%_of_r²SCAN's_area": {"ZBL": -2.8, "Kr–C": -2.1, "Molière": 15.8}, "nuclear_stopping": {"Ca on Y": {"energy_in_the_laboratory_eV": 1451, "eV_Å²": {"r²SCAN": 793.0, "ZBL": 770.0}}, "Y on Ca": {"energy_in_the_laboratory_eV": 3218, "eV_Å²": {"r²SCAN": 1760.0, "ZBL": 1710.0}}}}, {"energy_eV": 3000, "area_Å²": {"r²SCAN": 0.612, "LDA": 0.61, "PBE0": 0.612, "Hartree–Fock": 0.613, "ZBL": 0.605, "Kr–C": 0.611, "Molière": 0.689}, "formulas'_errors_in_%_of_r²SCAN's_area": {"ZBL": -1.2, "Kr–C": -0.1, "Molière": 12.6}, "nuclear_stopping": {"Ca on Y": {"energy_in_the_laboratory_eV": 4352, "eV_Å²": {"r²SCAN": 1140.0, "ZBL": 1130.0}}, "Y on Ca": {"energy_in_the_laboratory_eV": 9655, "eV_Å²": {"r²SCAN": 2530.0, "ZBL": 2500.0}}}}]}, "electronic_states": {"about": "In r²SCAN. The screening is the energy as a share of the bare nuclei's repulsion. The spin is the excess of electrons with one spin over those with the other, or 2S. Where S² is well over S(S + 1), the determinant mixes several spin states, and its spin needn't be the true ground state's. Other methods' spins are given where their lowest configuration's differs. A dipole is positive if the second atom's end is. The next configuration's energy is over the lowest's, and is given only where one that was run lies within 1 eV. It has to differ in its numbers of σ, π, δ or φ electrons, or of doubly filled orbitals.", "values": [{"distance_Å": 0.25, "screening": 0.187, "electrons": "24 σ, 25 π, 10 δ", "spin": 3, "S²": 3.77, "highest_filled_level_eV": -3.62, "dipole_D": 2.71, "spin_in_other_methods": {"Hartree–Fock": 5}, "next_configuration_eV": 0.67, "starts_tried": 22}, {"distance_Å": 0.3, "screening": 0.147, "electrons": "24 σ, 26 π, 9 δ", "spin": 3, "S²": 3.95, "highest_filled_level_eV": -3.99, "dipole_D": 2.11, "next_configuration_eV": 0.04, "starts_tried": 22}, {"distance_Å": 0.35, "screening": 0.12, "electrons": "25 σ, 26 π, 8 δ", "spin": 3, "S²": 3.75, "highest_filled_level_eV": -4.47, "dipole_D": 1.95, "next_configuration_eV": 0.4, "starts_tried": 21}, {"distance_Å": 0.4, "screening": 0.0953, "electrons": "26 σ, 25 π, 8 δ", "spin": 1, "S²": 0.78, "highest_filled_level_eV": -2.73, "dipole_D": 1.74, "next_configuration_eV": 0.61, "starts_tried": 15}, {"distance_Å": 0.45, "screening": 0.076, "electrons": "26 σ, 25 π, 8 δ", "spin": 1, "S²": 0.78, "highest_filled_level_eV": -2.73, "dipole_D": 1.56, "next_configuration_eV": 0.49, "starts_tried": 14}, {"distance_Å": 0.5, "screening": 0.062, "electrons": "26 σ, 25 π, 8 δ", "spin": 1, "S²": 0.78, "highest_filled_level_eV": -2.89, "dipole_D": 1.5, "next_configuration_eV": 0.57, "starts_tried": 13}, {"distance_Å": 0.6, "screening": 0.0434, "electrons": "25 σ, 26 π, 8 δ", "spin": 3, "S²": 3.75, "highest_filled_level_eV": -4.25, "dipole_D": 1.44, "starts_tried": 13}, {"distance_Å": 0.7, "screening": 0.0315, "electrons": "25 σ, 26 π, 8 δ", "spin": 3, "S²": 3.76, "highest_filled_level_eV": -3.81, "dipole_D": 1.32, "spin_in_other_methods": {"LDA": 1, "PBE0": 1, "ωB97M-V": 1, "MP2": 1, "CCSD(T)": 1}, "next_configuration_eV": 0.14, "starts_tried": 12}, {"distance_Å": 0.8, "screening": 0.023, "electrons": "25 σ, 26 π, 8 δ", "spin": 3, "S²": 3.76, "highest_filled_level_eV": -3.97, "dipole_D": 1.35, "spin_in_other_methods": {"LDA": 1, "ωB97M-V": 1, "MP2": 1, "CCSD(T)": 1}, "next_configuration_eV": 0.24, "starts_tried": 13}, {"distance_Å": 0.9, "screening": 0.0166, "electrons": "25 σ, 26 π, 8 δ", "spin": 3, "S²": 3.76, "highest_filled_level_eV": -4.52, "dipole_D": 1.29, "next_configuration_eV": 0.61, "starts_tried": 21}, {"distance_Å": 1.0, "screening": 0.0121, "electrons": "26 σ, 26 π, 7 δ", "spin": 3, "S²": 3.76, "highest_filled_level_eV": -4.12, "dipole_D": 0.72, "next_configuration_eV": 0.86, "starts_tried": 19}, {"distance_Å": 1.1, "screening": 0.00893, "electrons": "27 σ, 26 π, 6 δ", "spin": 5, "S²": 8.76, "highest_filled_level_eV": -4.12, "dipole_D": 0.08, "next_configuration_eV": 0.74, "starts_tried": 21}, {"distance_Å": 1.2, "screening": 0.00666, "electrons": "28 σ, 25 π, 6 δ", "spin": 3, "S²": 3.76, "highest_filled_level_eV": -3.5, "dipole_D": 0.17, "spin_in_other_methods": {"Hartree–Fock": 5}, "next_configuration_eV": 0.13, "starts_tried": 28}, {"distance_Å": 1.3, "screening": 0.00494, "electrons": "28 σ, 26 π, 5 δ", "spin": 3, "S²": 3.76, "highest_filled_level_eV": -3.38, "dipole_D": 0.06, "next_configuration_eV": 0.27, "starts_tried": 20}, {"distance_Å": 1.4, "screening": 0.00366, "electrons": "28 σ, 26 π, 5 δ", "spin": 3, "S²": 3.76, "highest_filled_level_eV": -3.13, "dipole_D": -0.22, "next_configuration_eV": 0.56, "starts_tried": 17}, {"distance_Å": 1.5, "screening": 0.0027, "electrons": "28 σ, 26 π, 5 δ", "spin": 3, "S²": 3.76, "highest_filled_level_eV": -2.74, "dipole_D": -0.53, "next_configuration_eV": 0.77, "starts_tried": 20}, {"distance_Å": 1.6, "screening": 0.00197, "electrons": "28 σ, 26 π, 5 δ", "spin": 3, "S²": 3.76, "highest_filled_level_eV": -2.47, "dipole_D": -0.77, "next_configuration_eV": 0.82, "starts_tried": 18}, {"distance_Å": 1.8, "screening": 0.00103, "electrons": "28 σ, 26 π, 5 δ", "spin": 3, "S²": 3.78, "highest_filled_level_eV": -2.24, "dipole_D": -0.92, "next_configuration_eV": 0.44, "starts_tried": 19}, {"distance_Å": 2.0, "screening": 0.000548, "electrons": "28 σ, 26 π, 5 δ", "spin": 3, "S²": 3.82, "highest_filled_level_eV": -2.31, "dipole_D": -0.57, "spin_in_other_methods": {"LDA": 1, "PBE0": 1, "ωB97M-V": 1, "MP2": 1, "CCSD(T)": 1}, "next_configuration_eV": 0.07, "starts_tried": 18}, {"distance_Å": 2.2, "screening": 0.000275, "electrons": "29 σ, 26 π, 4 δ", "spin": 3, "S²": 3.78, "highest_filled_level_eV": -2.6, "dipole_D": -3.41, "spin_in_other_methods": {"Hartree–Fock": 1, "MP2": 1}, "next_configuration_eV": 0.14, "starts_tried": 18}, {"distance_Å": 2.4, "screening": 0.000114, "electrons": "29 σ, 26 π, 4 δ", "spin": 3, "S²": 3.83, "highest_filled_level_eV": -2.65, "dipole_D": -2.45, "spin_in_other_methods": {"Hartree–Fock": 1, "MP2": 1}, "next_configuration_eV": 0.22, "starts_tried": 18}, {"distance_Å": 2.6, "screening": -6.44e-06, "electrons": "29 σ, 26 π, 4 δ", "spin": 1, "S²": 1.9, "highest_filled_level_eV": -3.02, "dipole_D": 1.59, "spin_in_other_methods": {"LDA": 3, "ωB97M-V": 3, "MP2": 3, "CCSD(T)": 3}, "next_configuration_eV": 0.36, "starts_tried": 16}, {"distance_Å": 2.8, "screening": -0.000108, "electrons": "29 σ, 26 π, 4 δ", "spin": 1, "S²": 1.93, "highest_filled_level_eV": -3.14, "dipole_D": 0.93, "spin_in_other_methods": {"LDA": 3, "ωB97M-V": 3, "MP2": 3, "CCSD(T)": 3}, "next_configuration_eV": 0.56, "starts_tried": 17}]}, "convergence_with_the_basis": [{"distance_Å": 0.4, "r²SCAN_eV": {"double_zeta": 2693.2, "triple_zeta": 2675.2, "quadruple_zeta": 2673.0}, "triple_over_quadruple_in_%": 0.1}, {"distance_Å": 0.8, "r²SCAN_eV": {"double_zeta": 327.1, "triple_zeta": 322.3, "quadruple_zeta": 321.5}, "triple_over_quadruple_in_%": 0.3}, {"distance_Å": 1.4, "r²SCAN_eV": {"double_zeta": 29.98, "triple_zeta": 29.36, "quadruple_zeta": 29.19}, "triple_over_quadruple_in_%": 0.6}, {"distance_Å": 2.0, "r²SCAN_eV": {"double_zeta": 3.296, "triple_zeta": 3.077, "quadruple_zeta": 3.034}, "triple_over_quadruple_in_%": 1.4}], "against_VASP": {"about": "How close VASP's PAW files can come. These are other runs than those above: r²SCAN without spin and with Fermi smearing of 0.3 eV, for the pair and its atoms, so that both codes treat spin and occupations alike. The values are free energies. VASP had its PBE-made files, a cubic box of 11 Å and the stated cutoff. Its error is against PySCF with all electrons, and includes those of its frozen cores, its overlapping spheres, its cutoff and its box, and that of PySCF's basis. The box's reached 3.5% in tests with Cs, at 3 eV. VASP's error is given as a percentage only where the all-electron repulsion is over 3 eV. A null is a run that didn't converge or finish, as VASP's may not where its spheres overlap far.", "values": [{"distance_Å": 0.9, "all_electrons_eV": 207.0, "VASP_eV": {"Ca_pv and Y_sv at 400 eV": 189.8, "Ca_sv and Y_sv at 400 eV": 170.6, "Ca_sv_GW and Y_sv_GW at 900 eV": 213.2}, "error_in_%": {"Ca_pv and Y_sv at 400 eV": -8.3, "Ca_sv and Y_sv at 400 eV": -17.6, "Ca_sv_GW and Y_sv_GW at 900 eV": 3.0}}, {"distance_Å": 1.0, "all_electrons_eV": 135.9, "VASP_eV": {"Ca_pv and Y_sv at 400 eV": 124.0, "Ca_sv and Y_sv at 400 eV": 86.93, "Ca_sv_GW and Y_sv_GW at 900 eV": 142.6}, "error_in_%": {"Ca_pv and Y_sv at 400 eV": -8.7, "Ca_sv and Y_sv at 400 eV": -36.0, "Ca_sv_GW and Y_sv_GW at 900 eV": 4.9}}, {"distance_Å": 1.1, "all_electrons_eV": 91.96, "VASP_eV": {"Ca_pv and Y_sv at 400 eV": 84.71, "Ca_sv and Y_sv at 400 eV": 47.56, "Ca_sv_GW and Y_sv_GW at 900 eV": 95.75}, "error_in_%": {"Ca_pv and Y_sv at 400 eV": -7.9, "Ca_sv and Y_sv at 400 eV": -48.3, "Ca_sv_GW and Y_sv_GW at 900 eV": 4.1}}, {"distance_Å": 1.2, "all_electrons_eV": 62.37, "VASP_eV": {"Ca_pv and Y_sv at 400 eV": 60.12, "Ca_sv and Y_sv at 400 eV": 46.32, "Ca_sv_GW and Y_sv_GW at 900 eV": 64.25}, "error_in_%": {"Ca_pv and Y_sv at 400 eV": -3.6, "Ca_sv and Y_sv at 400 eV": -25.7, "Ca_sv_GW and Y_sv_GW at 900 eV": 3.0}}, {"distance_Å": 1.3, "all_electrons_eV": 42.85, "VASP_eV": {"Ca_pv and Y_sv at 400 eV": 43.92, "Ca_sv and Y_sv at 400 eV": 52.32, "Ca_sv_GW and Y_sv_GW at 900 eV": 43.55}, "error_in_%": {"Ca_pv and Y_sv at 400 eV": 2.5, "Ca_sv and Y_sv at 400 eV": 22.1, "Ca_sv_GW and Y_sv_GW at 900 eV": 1.6}}, {"distance_Å": 1.4, "all_electrons_eV": 29.62, "VASP_eV": {"Ca_pv and Y_sv at 400 eV": 31.77, "Ca_sv and Y_sv at 400 eV": 38.73, "Ca_sv_GW and Y_sv_GW at 900 eV": 29.77}, "error_in_%": {"Ca_pv and Y_sv at 400 eV": 7.3, "Ca_sv and Y_sv at 400 eV": 30.7, "Ca_sv_GW and Y_sv_GW at 900 eV": 0.5}}, {"distance_Å": 1.5, "all_electrons_eV": 20.5, "VASP_eV": {"Ca_pv and Y_sv at 400 eV": 22.29, "Ca_sv and Y_sv at 400 eV": 25.83, "Ca_sv_GW and Y_sv_GW at 900 eV": 20.42}, "error_in_%": {"Ca_pv and Y_sv at 400 eV": 8.7, "Ca_sv and Y_sv at 400 eV": 26.0, "Ca_sv_GW and Y_sv_GW at 900 eV": -0.4}}, {"distance_Å": 1.6, "all_electrons_eV": 14.16, "VASP_eV": {"Ca_pv and Y_sv at 400 eV": 15.29, "Ca_sv and Y_sv at 400 eV": 16.76, "Ca_sv_GW and Y_sv_GW at 900 eV": 14.02}, "error_in_%": {"Ca_pv and Y_sv at 400 eV": 8.0, "Ca_sv and Y_sv at 400 eV": 18.4, "Ca_sv_GW and Y_sv_GW at 900 eV": -0.9}}, {"distance_Å": 1.8, "all_electrons_eV": 6.63, "VASP_eV": {"Ca_pv and Y_sv at 400 eV": 7.01, "Ca_sv and Y_sv at 400 eV": 7.072, "Ca_sv_GW and Y_sv_GW at 900 eV": 6.54}, "error_in_%": {"Ca_pv and Y_sv at 400 eV": 5.7, "Ca_sv and Y_sv at 400 eV": 6.7, "Ca_sv_GW and Y_sv_GW at 900 eV": -1.4}}, {"distance_Å": 2.0, "all_electrons_eV": 3.044, "VASP_eV": {"Ca_pv and Y_sv at 400 eV": 3.261, "Ca_sv and Y_sv at 400 eV": 3.182, "Ca_sv_GW and Y_sv_GW at 900 eV": 2.989}, "error_in_%": {"Ca_pv and Y_sv at 400 eV": 7.1, "Ca_sv and Y_sv at 400 eV": 4.5, "Ca_sv_GW and Y_sv_GW at 900 eV": -1.8}}, {"distance_Å": 2.2, "all_electrons_eV": 1.374, "VASP_eV": {"Ca_pv and Y_sv at 400 eV": 1.552, "Ca_sv and Y_sv at 400 eV": 1.449, "Ca_sv_GW and Y_sv_GW at 900 eV": 1.339}}]}, "notes_on_the_results": {"doubts": ["At 2.2, 2.4 Å a coupled-cluster amplitude is over 0.25, so one determinant describes the pair poorly, and MP2 and CCSD(T) are less sure there."]}, "run_times": ["a free atom's levels in PySCF, in r²SCAN and then Hartree–Fock, to choose its frozen core, 2 runs (1 atoms): 3 to 4 s each on 16 vCPUs (AMD EPYC).", "all-electron runs of a free atom in PySCF: a search of its configurations in r²SCAN, and then LDA, PBE0, ωB97M-V, Hartree–Fock, MP2 and CCSD(T), 2 runs (1 atoms): 25 to 235 s each on 16 vCPUs (AMD EPYC).", "all-electron runs of the pair at each distance in PySCF: a search of its configurations in r²SCAN, and then LDA, PBE0, ωB97M-V, Hartree–Fock, MP2 and CCSD(T) (2 atoms): 7,514 s on 32 vCPUs (Intel Xeon).", "a search of the pair's configurations, in all-electron Hartree–Fock in PySCF (2 atoms): 4,454 s on 16 vCPUs (Intel Xeon).", "all-electron runs of a free atom in PySCF, from each high-spin filling of its s and d orbitals: r²SCAN, LDA, PBE0, ωB97M-V, Hartree–Fock, MP2 and CCSD(T) (1 atoms): 171 s on 16 vCPUs (AMD EPYC).", "all-electron r²SCAN single points without spin in PySCF, of the pair and its atoms (2 atoms): 95 s on 16 vCPUs (AMD EPYC)."]}